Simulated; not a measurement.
{"series": "Ions by the loss of O from MO2(OMe), in the gas", "what_changes": "the central atom, M", "about": "These values are gathered from the members' own records, and the series may have further members that aren't given here. A pair of members is compared in the methods that have both. The methods disagree on it if two put it in opposite orders, each by more than any stated margin, and it's otherwise too close to tell if one is within that margin. Signs are counted likewise. A percentage is null where the mean size is within the margin. Agreement between methods doesn't show that they're right.", "quantities": [{"quantity": "the threshold at 0 K of dissociative attachment, with the electron on what is lost, in eV", "methods_and_checks": ["A threshold is the least energy that an electron has to bring for the parts at rest, with no barrier or resonance calculated, and a negative one means that the step gives out energy. Single points in PySCF, in a triple-zeta basis with diffuse functions (quadruple zeta for CCSD(T)), on ωB97X-D3(BJ) structures, with a shared spin–orbit shift and, unless the value is vertical, zero-point energy. A member may never have been made. Each ion has the lowest form that any start reached. Other isomers weren't searched for, and may lie lower. Thresholds of attachment aren't checked against measurements."], "members": [{"member": "e⁻ + MoO2(OMe) → MoO(OMe) + O⁻", "ωB97M-V": 4.7, "PBE0-D3(BJ)": 4.75, "r²SCAN-D4": 5.05, "B2GP-PLYP-D3(BJ)": 5.17, "CCSD(T)": 5.01}, {"member": "e⁻ + WO2(OMe) → WO(OMe) + O⁻", "ωB97M-V": 5.67, "PBE0-D3(BJ)": 5.69, "r²SCAN-D4": 5.95, "B2GP-PLYP-D3(BJ)": 6.05, "CCSD(T)": 5.84}, {"member": "e⁻ + ReO2(OMe) → ReO(OMe) + O⁻", "ωB97M-V": 5.28, "PBE0-D3(BJ)": 5.46, "r²SCAN-D4": 5.73, "B2GP-PLYP-D3(BJ)": 5.8, "CCSD(T)": 5.6}], "agreement": {"margin": 0.05, "all methods": {"on_each_member's_sign": {"agree": 3, "disagree": 0}, "on_each_pair's_order": {"agree": 3, "disagree": 0}}, "PBE0-D3(BJ) against ωB97M-V": {"on_each_member's_sign": {"agree": 3, "disagree": 0}, "on_each_pair's_order": {"agree": 3, "disagree": 0}, "mean_difference": 0.0833, "mean_absolute_difference_as_percent_of_the_mean_size": 1.6, "mean_absolute_difference_in_changes_between_members_as_percent_of_their_mean_size": 16.5}, "r²SCAN-D4 against ωB97M-V": {"on_each_member's_sign": {"agree": 3, "disagree": 0}, "on_each_pair's_order": {"agree": 3, "disagree": 0}, "mean_difference": 0.36, "mean_absolute_difference_as_percent_of_the_mean_size": 6.9, "mean_absolute_difference_in_changes_between_members_as_percent_of_their_mean_size": 17.5}, "B2GP-PLYP-D3(BJ) against ωB97M-V": {"on_each_member's_sign": {"agree": 3, "disagree": 0}, "on_each_pair's_order": {"agree": 3, "disagree": 0}, "mean_difference": 0.457, "mean_absolute_difference_as_percent_of_the_mean_size": 8.8, "mean_absolute_difference_in_changes_between_members_as_percent_of_their_mean_size": 14.4}, "CCSD(T) against ωB97M-V": {"on_each_member's_sign": {"agree": 3, "disagree": 0}, "on_each_pair's_order": {"agree": 3, "disagree": 0}, "mean_difference": 0.267, "mean_absolute_difference_as_percent_of_the_mean_size": 5.1, "mean_absolute_difference_in_changes_between_members_as_percent_of_their_mean_size": 15.5}}}, {"quantity": "the threshold at 0 K of dissociative ionisation, in eV", "methods_and_checks": ["A threshold is the least energy that an electron has to bring for the parts at rest, with no barrier or resonance calculated, and a negative one means that the step gives out energy. Single points in PySCF, in a triple-zeta basis with diffuse functions (quadruple zeta for CCSD(T)), on ωB97X-D3(BJ) structures, with a shared spin–orbit shift and, unless the value is vertical, zero-point energy. A member may never have been made. Each ion has the lowest form that any start reached. Other isomers weren't searched for, and may lie lower. The check that follows covers only the members that are marked as within it. On 16 measured thresholds of dissociative ionisation (of halomethanes, three hydrides and three carbonyls), ωB97M-V is off by a mean of 0.25 eV (2.1%), which passes the limit of 3% that was set beforehand, as do its trends."], "members": [{"member": "e⁻ + MoO2(OMe) → MoO(OMe)⁺ + O + 2 e⁻", "note": "CCSD(T) is unsure, since its triples move it by 0.60 eV for this value.", "ωB97M-V": 13.78, "PBE0-D3(BJ)": 13.83, "r²SCAN-D4": 14.29, "B2GP-PLYP-D3(BJ)": 14.11, "CCSD(T)": 14.12}, {"member": "e⁻ + WO2(OMe) → WO(OMe)⁺ + O + 2 e⁻", "note": "The singlet of WO(OMe)⁺ lies too close to its triplet to be sure of its spin.", "ωB97M-V": 14.88, "PBE0-D3(BJ)": 14.8, "r²SCAN-D4": 15.06, "B2GP-PLYP-D3(BJ)": 14.98, "CCSD(T)": 14.97}, {"member": "e⁻ + ReO2(OMe) → ReO(OMe)⁺ + O + 2 e⁻", "note": "CCSD(T) is unsure, since its triples move it by 0.61 eV for this value.", "ωB97M-V": 14.96, "PBE0-D3(BJ)": 14.76, "r²SCAN-D4": 15.06, "B2GP-PLYP-D3(BJ)": 15.17, "CCSD(T)": 15.01}], "agreement": {"margin": 0.05, "all methods": {"on_each_member's_sign": {"agree": 3, "disagree": 0}, "on_each_pair's_order": {"agree": 2, "disagree": 0, "too_close_to_tell": 1}}, "PBE0-D3(BJ) against ωB97M-V": {"on_each_member's_sign": {"agree": 3, "disagree": 0}, "on_each_pair's_order": {"agree": 2, "disagree": 0, "too_close_to_tell": 1}, "mean_difference": -0.0767, "mean_absolute_difference_as_percent_of_the_mean_size": 0.8, "mean_absolute_difference_in_changes_between_members_as_percent_of_their_mean_size": 21.2}, "r²SCAN-D4 against ωB97M-V": {"on_each_member's_sign": {"agree": 3, "disagree": 0}, "on_each_pair's_order": {"agree": 2, "disagree": 0, "too_close_to_tell": 1}, "mean_difference": 0.263, "mean_absolute_difference_as_percent_of_the_mean_size": 1.8, "mean_absolute_difference_in_changes_between_members_as_percent_of_their_mean_size": 34.7}, "B2GP-PLYP-D3(BJ) against ωB97M-V": {"on_each_member's_sign": {"agree": 3, "disagree": 0}, "on_each_pair's_order": {"agree": 3, "disagree": 0}, "mean_difference": 0.213, "mean_absolute_difference_as_percent_of_the_mean_size": 1.5, "mean_absolute_difference_in_changes_between_members_as_percent_of_their_mean_size": 19.5}, "CCSD(T) against ωB97M-V": {"on_each_member's_sign": {"agree": 3, "disagree": 0}, "on_each_pair's_order": {"agree": 2, "disagree": 0, "too_close_to_tell": 1}, "mean_difference": 0.16, "mean_absolute_difference_as_percent_of_the_mean_size": 1.1, "mean_absolute_difference_in_changes_between_members_as_percent_of_their_mean_size": 24.6}}}, {"quantity": "the threshold at 0 K of dissociative attachment, with the electron on what remains, in eV", "methods_and_checks": ["A threshold is the least energy that an electron has to bring for the parts at rest, with no barrier or resonance calculated, and a negative one means that the step gives out energy. Single points in PySCF, in a triple-zeta basis with diffuse functions (quadruple zeta for CCSD(T)), on ωB97X-D3(BJ) structures, with a shared spin–orbit shift and, unless the value is vertical, zero-point energy. A member may never have been made. Each ion has the lowest form that any start reached. Other isomers weren't searched for, and may lie lower. Thresholds of attachment aren't checked against measurements."], "members": [{"member": "e⁻ + MoO2(OMe) → MoO(OMe)⁻ + O", "ωB97M-V": 5.12, "PBE0-D3(BJ)": 5.32, "r²SCAN-D4": 5.81, "B2GP-PLYP-D3(BJ)": 5.61, "CCSD(T)": 5.38}, {"member": "e⁻ + WO2(OMe) → WO(OMe)⁻ + O", "note": "The methods disagree on the spin of WO(OMe)⁻: the singlet is lower in r²SCAN-D4, by up to 0.06 eV. The relaxed WO(OMe)⁻ is taken as the triplet in every method.", "ωB97M-V": 5.62, "PBE0-D3(BJ)": 5.84, "r²SCAN-D4": 6.37, "B2GP-PLYP-D3(BJ)": 6.04, "CCSD(T)": 5.79}, {"member": "e⁻ + ReO2(OMe) → ReO(OMe)⁻ + O", "ωB97M-V": 5.13, "PBE0-D3(BJ)": 5.26, "r²SCAN-D4": 5.68, "B2GP-PLYP-D3(BJ)": 5.53, "CCSD(T)": 5.28}], "agreement": {"margin": 0.05, "all methods": {"on_each_member's_sign": {"agree": 3, "disagree": 0}, "on_each_pair's_order": {"agree": 2, "disagree": 0, "too_close_to_tell": 1}}, "PBE0-D3(BJ) against ωB97M-V": {"on_each_member's_sign": {"agree": 3, "disagree": 0}, "on_each_pair's_order": {"agree": 2, "disagree": 0, "too_close_to_tell": 1}, "mean_difference": 0.183, "mean_absolute_difference_as_percent_of_the_mean_size": 3.5, "mean_absolute_difference_in_changes_between_members_as_percent_of_their_mean_size": 18.0}, "r²SCAN-D4 against ωB97M-V": {"on_each_member's_sign": {"agree": 3, "disagree": 0}, "on_each_pair's_order": {"agree": 2, "disagree": 0, "too_close_to_tell": 1}, "mean_difference": 0.663, "mean_absolute_difference_as_percent_of_the_mean_size": 12.5, "mean_absolute_difference_in_changes_between_members_as_percent_of_their_mean_size": 40.0}, "B2GP-PLYP-D3(BJ) against ωB97M-V": {"on_each_member's_sign": {"agree": 3, "disagree": 0}, "on_each_pair's_order": {"agree": 2, "disagree": 0, "too_close_to_tell": 1}, "mean_difference": 0.437, "mean_absolute_difference_as_percent_of_the_mean_size": 8.3, "mean_absolute_difference_in_changes_between_members_as_percent_of_their_mean_size": 18.0}, "CCSD(T) against ωB97M-V": {"on_each_member's_sign": {"agree": 3, "disagree": 0}, "on_each_pair's_order": {"agree": 2, "disagree": 0, "too_close_to_tell": 1}, "mean_difference": 0.193, "mean_absolute_difference_as_percent_of_the_mean_size": 3.7, "mean_absolute_difference_in_changes_between_members_as_percent_of_their_mean_size": 22.0}}}]}